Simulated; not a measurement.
{"formula": "Sc12In3Sn", "space_group": "P4/mmm", "property": "magnetic moments under pressure", "method": {"name": "r²SCAN, from cells of slightly less and more volume with the shape and atoms relaxed, at 0 K", "program": "dft", "known_error": "In our tests of r²SCAN on three strongly magnetic metals, the net moment's fall with pressure was within 12% of the measured one in two of them, but three times too small in YFe₂, and in 29 crystals whose d ln m/d ln V was 1 or more, another meta-GGA found no magnetic order in half, and typically differed by a factor of two in the rest."}, "notes": ["The values leave out spin–orbit coupling.", "The remaining notes are on the crystal's structure and ground state.", "r²SCAN can give a metal moments that are too large, or that the real one lacks, and can choose the wrong order."], "structure": {"cell": {"a": 4.522, "c": 18.099}, "sites": [["Sc", "1a", 0, 0, 0], ["Sc", "1b", 0, 0, 0.5], ["Sc", "2g", 0, 0, 0.2503], ["Sc", "4i", 0, 0.5, 0.125], ["Sc", "4i", 0, 0.5, 0.3749], ["In", "1c", 0.5, 0.5, 0], ["In", "2h", 0.5, 0.5, 0.25], ["Sn", "1d", 0.5, 0.5, 0.5]], "relaxed_in": "r²SCAN", "starting_structure": "a calculated one from the Alexandria database"}, "values": {"log_moment_slope_with_log_volume": 0.19, "hydrostatic_bulk_modulus_GPa": 66.4}, "ground_state": {"method": "r²SCAN", "program": "dft", "energy_above_hull_meV_per_atom": 16, "magnetic_order": "ferromagnetic"}, "notes_on_the_results": {"notes": ["With 2% less and more volume (steps of 0.02 in ln V), and the shape and atoms relaxed, in the same magnetic order, the pressure changes by +1.38 and −1.28 GPa, which is a bulk modulus of 66.4 GPa. Each 1% of volume changes a by 0.33% and c by 0.34%.", "The integral of the spin density's size, which is 0.58 μB per atom, changes by −0.39% when squeezed and by +0.37% when stretched, so d ln m/d ln V is 0.19. The net moment changes by −0.021 and +0.018 μB per formula unit."]}, "run_times": {"this_property": ["r²SCAN relaxation in a fixed cell, 5 runs (16 atoms, 256 k-points, spin-polarised): from 24 s (3 steps) to 57 s (2 steps) on 16 vCPUs, summing to 2.9 min."]}}